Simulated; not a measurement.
{"formula": "CsRb2Mn3Cl9", "space_group": "R-3m", "property": "magnetic ordering temperature, exchange couplings and magnons", "method": {"name": "r²SCAN+U+rVV10 (U = 1.7 eV on Mn) fit to collinear orders' energies, with a classical Monte Carlo", "program": "The DFT code and UppASD 6.0.2", "known_error": "On oxides and fluorides with a U it was mostly too low, and came within a quarter of the measured ordering temperature for 7 of 9 in our first test but only 1 of 11 in a second, where it gave 0.1 to 2 times the measured one, and it was far too high for a ferromagnetic iodide."}, "notes": ["The couplings are from the energies of collinear orders, with the relaxed crystal held. 13 runs were made, in cells of up to 30 atoms. The k-meshes have 12 to 25 points.", "The magnons are from linear spin-wave theory without anisotropy.", "The Curie–Weiss temperature is much rougher than an ordering temperature, and can have the wrong sign where couplings compete.", "A coupling's neighbours are the number of such pairs that an atom of its first site has, on average.", "With the same couplings, quantum spins S would have mean-field and Curie–Weiss temperatures (S + 1)/S times as large as these classical ones.", "With a U the couplings and magnons may still be too strong. Classical spins order too low, which can hide that in the temperature.", "An element's sites are numbered as they come in the structure.", "The remaining notes are on the crystal's structure and ground state.", "In our tests on five chlorides and bromides, the gap in r²SCAN with a U was up to 1.5 eV too narrow.", "r²SCAN+U+rVV10 can choose the wrong magnetic order, or give one to a crystal that really has none."], "values": {"neel_temperature_K": 67, "mean_field_temperature_K": 130, "curie_weiss_temperature_K": -139, "model_keeps_the_order": true, "magnon_bandwidth_meV": 14, "fastest_magnon_speed_km_per_s": 5.8, "slowest_magnon_speed_km_per_s": 3.5, "mean_spins_with_what_they_induce_μB": {"Mn1": 5.0, "Mn2": 5.0}, "chief_couplings": [{"pair": "Mn1–Mn2", "distance_Å": 3.09, "neighbours": 2, "spins": "opposed", "J_meV": -14.0}, {"pair": "Mn1–Mn2", "distance_Å": 7.21, "neighbours": 6, "spins": "parallel", "J_meV": -0.09}, {"pair": "Mn2–Mn2", "distance_Å": 4.99, "neighbours": 3, "spins": "opposed", "J_meV": -8.0}, {"pair": "Mn2–Mn2", "distance_Å": 7.13, "neighbours": 6, "spins": "parallel", "J_meV": -0.27}]}, "structure": {"cell": {"a": 7.129, "c": 27.056}, "sites": [["Cs", "3a", 0, 0, 0], ["Rb", "6c", 0, 0, 0.2208], ["Mn", "3b", 0, 0, 0.5], ["Mn", "6c", 0, 0, 0.3856], ["Cl", "9e", 0.5, 0, 0], ["Cl", "18h", 0.1626, 0.8374, 0.5564]], "relaxed_in": "r²SCAN+U+rVV10 (U = 1.7 eV on Mn)", "starting_structure": "a calculated one, made by putting other elements into a structure from the Materials Project or the Crystallography Open Database and relaxing it with the learned potential PET-OMat"}, "ground_state": {"method": "r²SCAN+U+rVV10", "program": "dft", "energy_above_hull_meV_per_atom": 4, "magnetic_order": "antiferromagnetic"}, "notes_on_the_results": {"notes": ["They are fitted to E = −Σ J e·e over pairs of unit vectors, so a positive J favours parallel spins. There are 6 couplings, out to 7.2 Å, which take in those of longer bonds. Of the couplings, 2 are too small to tell from none, and taken as none. The fit misses the energies by 0.14 meV per spin, where those energies span 35 meV per spin.", "All of one atom's couplings add up to: Mn1 +27.4, Mn2 +36.0 meV. In such a sum each counts as positive where it favours this order. In the model, parallel spins lie 35 meV per spin above this order, with the structure held.", "In the model this order is stable against every small turn, so no spiral, canting or other order lies lower."]}, "run_times": {"this_property": ["r²SCAN+U+rVV10 single point, 10 runs (30 atoms, spin-polarised): from 13 s (15 k-points) to 26 s (12 k-points) on 16 vCPUs (Intel Xeon), summing to 2.9 min.", "r²SCAN+U+rVV10 single point, 3 runs (15 atoms, 25 k-points, spin-polarised): 21 to 29 s each on 4 vCPUs (Intel Xeon), summing to 72 s.", "UppASD, classical Heisenberg Monte Carlo temperature scan with the model's ground state and spin waves (6 spins and 34 couplings per cell, supercells of some thousands of spins): 16 s on 16 vCPUs (AMD EPYC).", "Together these used 56 vCPU-minutes."]}}